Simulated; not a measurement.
{"formula": "MnRhIr2", "space_group": "P4/mmm", "property": "relaxed structure and formation energy", "method": {"name": "r²SCAN", "program": "our DFT code", "known_error": "On magnetic metals in our tests, it missed measured formation enthalpies by 0.08 eV per atom and volumes by 2% on average. Its competing phases and elements may have used any of our builds. Put on one zero, their energies agreed within 0.13 meV per atom in nine of ten, but about one magnetic run in fifty ended in another state."}, "notes": ["A learned potential took the relaxation's first steps, and DFT finished it. No distortion of lower symmetry was looked for, except any that an order of spins or orbitals brings, so the crystal may be unstable against one.", "The values with spin–orbit coupling rest on a further run, with no atom moved and the spins started along c. All the others leave it out. In our tests on six compounds, our DFT code and VASP differed by 0.01 eV per atom on average in the coupling's effect on the formation energy.", "The hull is built from a list of measured and predicted phases of these elements, in the same method. Most of those were relaxed by a learned potential and then loosely by DFT, which in a few left the potential's cell as it was.", "In our tests the cohesive energies of 22 transition metals missed by 0.4 eV per atom on average, and a compound carries its elements' errors in proportion.", "The states at the Fermi level are averaged over about 0.1 eV.", "The formation energy is relative to antiferromagnetic δ-Mn (lower in r²SCAN than its usual form), fcc Rh and fcc Ir.", "Our list of phases has no other structure of this formula, so none was compared.", "r²SCAN can give a metal moments that are too large, or that the real one lacks, and can choose the wrong order."], "caution": "Some of these results are doubtful; see the notes after them.", "values": {"formation_energy_eV_per_atom": -0.229, "energy_above_hull_meV_per_atom": 21, "cohesive_energy_eV_per_atom": 5.96, "band_gap_eV": 0.0, "states_at_fermi_level_per_eV_per_atom": 0.94, "unenhanced_sommerfeld_coefficient_mJ_per_K2_per_mol_of_atoms": 2.22, "density_g_per_cm3": 16.27, "volume_Å3_per_atom": 13.84, "magnetic_order": "antiferromagnetic", "kind_of_order_is_decided_in_this_method": true, "net_moment_μB_per_formula_unit": 0.0, "formation_energy_with_spin_orbit_eV_per_atom": -0.239, "band_gap_with_spin_orbit_eV": 0.0, "states_at_fermi_level_with_spin_orbit_per_eV_per_atom": 0.89, "dimensions_of_bonding": 3, "is_polar": false, "nearest_neighbours_Å": {"Mn–Ir": 2.69, "Rh–Ir": 2.69}, "neighbours": {"Mn": "8 Ir at 2.69 Å and 4 Rh at 2.70 Å [cuboctahedron]", "Rh": "8 Ir at 2.69 Å and 4 Mn at 2.70 Å [cuboctahedron]", "Ir": "4 Mn at 2.69 Å, 4 Rh at 2.69 Å and 4 Ir at 2.70 Å [cuboctahedron]"}, "shortest_distances_of_other_pairs_Å": {"Mn–Mn": 3.81, "Rh–Rh": 3.81}, "lowest_mixture_of_other_formulas": [{"formula": "MnIr", "space_group": "P4/mmm", "share_of_atoms": 0.458, "formation_energy_eV_per_atom": -0.471, "structure_is_by_analogy": true}, {"formula": "Rh2Ir", "space_group": "Immm", "share_of_atoms": 0.375, "formation_energy_eV_per_atom": -0.025, "structure_is_from": "Alexandria"}, {"formula": "MnIr7", "space_group": "Fm-3m", "share_of_atoms": 0.167, "formation_energy_eV_per_atom": -0.144, "structure_is_from": "Alexandria"}], "energy_above_that_mixture_meV_per_atom": 21}, "structure": {"cell": {"a": 3.812, "c": 3.81}, "sites": [["Mn", "1a", 0, 0, 0], ["Rh", "1c", 0.5, 0.5, 0], ["Ir", "2e", 0, 0.5, 0.5]], "relaxed_in": "r²SCAN", "before_relaxation": {"source": "a calculated one from the Open Quantum Materials Database", "space_group": "P4/mmm", "cell": {"a": 3.814, "c": 3.805}, "sites": [["Mn", "1a", 0, 0, 0], ["Rh", "1c", 0.5, 0.5, 0], ["Ir", "2e", 0, 0.5, 0.5]]}}, "notes_on_the_results": {"notes": ["In its magnetic order, a distortion strains the crystal by up to 0.3%, which is averaged out in the structure that is given."]}, "run_times": {"relaxation_and_ground_state": ["The learned potential PET-OMat, first guess at the structure, which DFT may not use (4 atoms): 8 s on 4 vCPUs (AMD EPYC).", "Our DFT code, r²SCAN single point (4 atoms, 150 k-points, spin-polarised): 8 s on 4 vCPUs (AMD EPYC).", "Our DFT code, r²SCAN relaxation (4 atoms, 686 k-points, spin-polarised, 5 steps): 15 s on 4 vCPUs (AMD EPYC).", "Our DFT code, r²SCAN relaxation, 4 runs (spin-polarised): from 11 s (8 atoms, 384 k-points, 5 steps) to 43 s (8 atoms, 1,960 k-points, 4 steps) on 16 vCPUs (AMD EPYC), summing to 79 s.", "Our DFT code, r²SCAN single point, 8 runs (spin-polarised, light settings): from 9 s (4 atoms, 768 k-points) to 21 s (8 atoms, 384 k-points) on 4 vCPUs (AMD EPYC), summing to 1.9 min.", "Our DFT code, r²SCAN single point, 2 runs (8 atoms, 1,960 k-points, spin-polarised): 18 to 23 s each on 16 vCPUs (AMD EPYC).", "Our DFT code, r²SCAN single point with band energies (8 atoms, 1,960 k-points, bands at 304 k-points, spin-polarised): 38 s on 16 vCPUs (AMD EPYC).", "Our DFT code, r²SCAN single point with density of states (8 atoms, 160 k-points, 1,280-point k-mesh for the density of states, spin-polarised): 14 s on 16 vCPUs (AMD EPYC).", "Our DFT code, r²SCAN+SOC single point with density of states (8 atoms, 160 k-points, 1,280-point k-mesh for the density of states): 32 s on 16 vCPUs (AMD EPYC).", "Together these used 64 vCPU-minutes."]}}